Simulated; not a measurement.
{"title": "SiHCl₃(g) → SiHCl₂* + Cl*, at the two atoms of one dimer (bare Si and bare Si) on otherwise Cl-covered Si(001)-2×1", "sort": "dissociative adsorption", "process": "epitaxy on Si from the vapour, or its doping, pretreatment or contamination", "equation": "SiHCl₃(g) → SiHCl₂* + Cl*", "surface": "Cl-covered Si(001)-2×1: rows of dimers, eight to a cell. Each dangling bond bears Cl, except at the reacting site. The site is the two atoms of one dimer (Si and Si), which are bare. What it costs to uncover a site isn't counted. In the equation, * marks a group on the surface.", "molecules": ["trichlorosilane"], "series": [{"series": "dissociative adsorption, as the cover of the other sites changes (reaction: SiHCl₃(g) → SiHCl₂* + Cl*; crystal: Si; face: (001)-2×1; at the two atoms of one dimer (bare Si and bare Si))", "what_changes": "the cover of the other sites", "here": "Cl"}, {"series": "dissociative adsorption, as the reaction changes (crystal: Si; face: (001)-2×1; cover of the other sites: Cl; at the two atoms of one dimer (bare Si and bare Si))", "what_changes": "the reaction", "here": "SiHCl₃(g) → SiHCl₂* + Cl*"}, {"series": "dissociative adsorption, as the crystal changes (reaction: SiHCl₃(g) → SiHCl₂* + Cl*; face: (001)-2×1; cover of the other sites: Cl; site: the two atoms of one dimer)", "what_changes": "the crystal", "here": "Si, at the two atoms of one dimer (bare Si and bare Si)"}], "method": {"slab": "The slab has 7 atomic layers, and was built at the bulk's r²SCAN+rVV10 lattice constants. Its lowest two layers are held, as is the underside's ending of H. The top's reconstruction and cover were chosen, and weren't tested against others. For this record DFT relaxed all but the 64 held atoms of the slab's 158 (Si₁₁₂H₃₂Cl₁₄), in a periodic cell of 15.37 by 15.37 Å at 90° (2.36 nm²) that is 27.5 Å high.", "dft": "Plane-wave PAW DFT in our DFT code, with a cutoff of 510 eV (around which the plane waves fade out), the single k-point (0.25, 0.25), Gaussian smearing of 0.02 eV and a dipole correction. Each gas is one molecule in a box, at the same cutoff. Structures were converged on r²SCAN+rVV10's own forces, to 0.03 eV/Å unless a doubt says otherwise, by our optimiser, in which a learned potential only chooses the next point. Each energy is then a single point with a search for lower electronic states, magnetic ones included. The values in HSE06-D3(BJ), rev-vdW-DF2 and RPBE are such single points on r²SCAN+rVV10's structures, and not those methods' own minima or saddles. RPBE has no dispersion term, so can put a state that dispersion binds, as it does a large adsorbed molecule, far too high. The values on a finer k-mesh are single points on the same structures. VASP 6.6.1 repeated r²SCAN+rVV10's single points, with its own PAW datasets and a cutoff of 600 eV.", "search": "Paths were searched with the potential PET-MAD (PET-MAD-S 1.6, learned from r²SCAN without spin), with D3(BJ) added. From 2 choices of reacting atoms it relaxed 101 poses with the bonds half made, tried to climb from 9 of them to saddles, and drove the bonds from 10 other starts, and found 10 paths, repeats included. 2 of the lowest paths were then tried in DFT. The record gives one that runs downhill from the gas if there is one, and otherwise the lowest, preferring those without side reactions. Each saddle has a negative curvature in DFT, and was followed down on both sides. A lower path, or another reaction altogether, may exist. Any barrier between the gas and the path's start wasn't searched for in DFT.", "clusters": "A value “on a cluster” is the slab's in HSE06-D3(BJ), plus the named method's less HSE06-D3(BJ)'s on H13Cl3Si10, which is cut from each structure around the reacting atoms, with H on its 12 cut bonds. A gas is its own cluster. Those runs are our DFT code's, all-electron and scalar-relativistic, with the functionals in x2c-TZVPPall with added diffuse functions, and with no counterpoise correction. Whatever the cluster leaves out, such as most of a molecule's binding by dispersion, stays the hybrid's. As a test of the cut, the change from r²SCAN+rVV10 to HSE06-D3(BJ) in the barrier differs by 0.02 eV between cluster and slab, or 5% of that value.", "zero_point_terms": "They are harmonic, from the vibrations of 11 atoms at and around the reacting bonds, with all the others held. Each is for r²SCAN+rVV10's own states, and needn't suit a method whose value is between others.", "warnings": "The optimiser's points go through the program's interface for dynamics, which can warn of a trajectory's energy whenever the search jumps to an unrelated structure. A real change of electronic state at a given structure shows against its single point, and is then listed as a doubt."}, "known_errors": ["This sort of step missed our check against measurements. Against 3 measured activation energies of hydrides' and HCl's sticking on Si(001) and Ge(001), with zero-point terms added and the lowest of our mechanisms for each, r²SCAN+rVV10 was off by 0.33 eV on average (98% of their mean size), and too low in each. On the same structures the error was 0.26 eV (77%) in HSE06-D3(BJ), 0.21 eV (62%) in rev-vdW-DF2, 0.19 eV (57%) in RPBE. An apparent activation energy of sticking is only a rough measure of the saddle's energy from the gas.", "In 94 random steps of this kind, a second search with two to four times the tries found a path more than 0.1 eV lower, or one with no barrier, in 6, where barriers averaged 1.0 eV. Six slower ones hadn't ended, and neither search can find a mechanism that wasn't among its routes.", "On our structures, mostly of non-metals, VASP's single points repeated 133 of r²SCAN+rVV10's barriers to 0.008 eV on average (1% of their mean size), and 159 reaction energies to 0.012 eV (1%). A finer k-mesh moved such values by under 0.01 eV on average (under 1%), and by 0.17 eV at most.", "Energies are electronic ones, extrapolated to no smearing, with no zero-point, thermal or entropy terms and no spin–orbit coupling. They hold for this slab and coverage, and the slab's size wasn't varied for this case."], "reacting_bonds": {"site_and_mechanism": "SiHCl₂ goes to a surface Si atom and Cl to the other", "bonds_to_form": ["Si159–Si12", "Cl160–Si11"], "bonds_to_break": ["Si159–Cl160"]}, "outcome": "One saddle was found on the path.", "values": [{"quantity": "barrier", "definition": "The energy of the saddle less that of the path's start.", "eV": {"r²SCAN+rVV10": 0.29, "HSE06-D3(BJ)": 0.26, "rev-vdW-DF2": 0.3, "RPBE": 0.35, "ωB97M-V on a cluster": 0.4, "r²SCAN+rVV10 on a finer k-mesh": 0.29, "r²SCAN+rVV10 in VASP": 0.3}, "agreement": "The slab's 3 methods with dispersion span 0.04 eV, or 14% of r²SCAN+rVV10's value.", "zero_point_term_to_add_eV": {"r²SCAN+rVV10": -0.01}}, {"quantity": "saddle's energy from the gas", "definition": "The energy of the saddle less that of the reactants apart. It's negative where the saddle lies below the gas's level.", "eV": {"r²SCAN+rVV10": -0.3, "HSE06-D3(BJ)": -0.52, "rev-vdW-DF2": -0.3, "RPBE": 0.58, "ωB97M-V on a cluster": -0.36, "r²SCAN+rVV10 on a finer k-mesh": -0.3, "r²SCAN+rVV10 in VASP": -0.31}, "agreement": "The slab's 3 methods with dispersion agree on the sign, and span 0.22 eV, or 73% of r²SCAN+rVV10's value. RPBE, without dispersion, has the opposite sign to r²SCAN+rVV10.", "zero_point_term_to_add_eV": {"r²SCAN+rVV10": 0.01}}, {"quantity": "reverse barrier", "definition": "The energy of the saddle less that of the path's end.", "eV": {"r²SCAN+rVV10": 1.86, "HSE06-D3(BJ)": 1.82, "rev-vdW-DF2": 1.67, "RPBE": 1.5, "ωB97M-V on a cluster": 1.88, "r²SCAN+rVV10 on a finer k-mesh": 1.86, "r²SCAN+rVV10 in VASP": 1.88}, "agreement": "The slab's 3 methods with dispersion span 0.19 eV, or 10% of r²SCAN+rVV10's value.", "zero_point_term_to_add_eV": {"r²SCAN+rVV10": -0.03}}, {"quantity": "largest rise", "definition": "Each method's own largest rise from one state to a later one, between the reactants and the products, among the states that it calculated. In r²SCAN+rVV10 it's from the path's start to the saddle.", "eV": {"r²SCAN+rVV10": 0.29, "HSE06-D3(BJ)": 0.26, "rev-vdW-DF2": 0.3, "RPBE": 0.58, "ωB97M-V on a cluster": 0.4, "r²SCAN+rVV10 on a finer k-mesh": 0.29, "r²SCAN+rVV10 in VASP": 0.3}, "agreement": "The slab's 3 methods with dispersion span 0.04 eV, or 14% of r²SCAN+rVV10's value.", "zero_point_term_to_add_eV": {"r²SCAN+rVV10": -0.01}}, {"quantity": "adsorption energy", "definition": "The energy of the path's start less that of the reactants apart. It's negative where the gas binds, before it reacts. Only places near the reacting sites were searched.", "eV": {"r²SCAN+rVV10": -0.6, "HSE06-D3(BJ)": -0.78, "rev-vdW-DF2": -0.6, "RPBE": 0.23, "ωB97M-V on a cluster": -0.76, "r²SCAN+rVV10 on a finer k-mesh": -0.6, "r²SCAN+rVV10 in VASP": -0.61}, "agreement": "The slab's 3 methods with dispersion agree on the sign, and span 0.18 eV, or 30% of r²SCAN+rVV10's value. RPBE, without dispersion, has the opposite sign to r²SCAN+rVV10.", "zero_point_term_to_add_eV": {"r²SCAN+rVV10": 0.02}}, {"quantity": "reaction energy", "definition": "The energy of the path's end less that of the reactants apart. It's negative where the step releases energy. The product is the minimum in which this path ends, and may not be the lowest.", "eV": {"r²SCAN+rVV10": -2.16, "HSE06-D3(BJ)": -2.35, "rev-vdW-DF2": -1.97, "RPBE": -0.93, "ωB97M-V on a cluster": -2.24, "r²SCAN+rVV10 on a finer k-mesh": -2.16, "r²SCAN+rVV10 in VASP": -2.19}, "agreement": "The slab's 3 methods with dispersion agree on the sign, and span 0.38 eV, or 18% of r²SCAN+rVV10's value. RPBE, without dispersion, has the same sign as r²SCAN+rVV10.", "zero_point_term_to_add_eV": {"r²SCAN+rVV10": 0.04}}], "rate_constants": {"about": "log₁₀ of rates in s⁻¹ over one saddle at one site, by harmonic transition-state theory. Each takes its method's energies, and r²SCAN+rVV10's quantum vibrations of the atoms that the zero-point terms cover, with those under 50 cm⁻¹ raised to that. The spread is that of the methods with dispersion. It isn't the whole error, since tunnelling, other paths, anharmonic motion and the other atoms' entropy are left out. None is given where a barrier is too low for the theory, or from a molecule that the method binds by under 3kT. They haven't been checked against measurements, and aren't rates of growth or etching.", "tables": [{"of": "From the gas over the saddle. It's for a free site and an ideal gas at 1 Torr, and holds while adsorbed molecules mostly desorb again. None is given where they would mostly fill the site.", "rates": [{"celsius": 400, "log10_per_second": {"r²SCAN+rVV10": 2.6, "HSE06-D3(BJ)": 4.2, "rev-vdW-DF2": 2.5, "RPBE": -4.0, "ωB97M-V on a cluster": 3.0}, "spread_in_decades": 1.7}, {"celsius": 600, "log10_per_second": {"r²SCAN+rVV10": 2.3, "HSE06-D3(BJ)": 3.5, "rev-vdW-DF2": 2.2, "RPBE": -2.8, "ωB97M-V on a cluster": 2.6}, "spread_in_decades": 1.3}, {"celsius": 800, "log10_per_second": {"r²SCAN+rVV10": 2.1, "HSE06-D3(BJ)": 3.1, "rev-vdW-DF2": 2.1, "RPBE": -2.0, "ωB97M-V on a cluster": 2.4}, "spread_in_decades": 1.0}, {"celsius": 1000, "log10_per_second": {"r²SCAN+rVV10": 2.0, "HSE06-D3(BJ)": 2.9, "rev-vdW-DF2": 2.0, "RPBE": -1.4, "ωB97M-V on a cluster": 2.3}, "spread_in_decades": 0.9}]}, {"of": "From the path's start over the saddle. The molecule can desorb instead, so this doesn't rank gases by how readily they react.", "rates": [{"celsius": 400, "log10_per_second": {"r²SCAN+rVV10": 9.9, "HSE06-D3(BJ)": 10.2, "rev-vdW-DF2": 9.9, "RPBE": null, "ωB97M-V on a cluster": 9.1}, "spread_in_decades": 1.1}, {"celsius": 600, "log10_per_second": {"r²SCAN+rVV10": 10.4, "HSE06-D3(BJ)": 10.6, "rev-vdW-DF2": 10.4, "RPBE": null, "ωB97M-V on a cluster": 9.8}, "spread_in_decades": 0.8}, {"celsius": 800, "log10_per_second": {"r²SCAN+rVV10": 10.7, "HSE06-D3(BJ)": 10.9, "rev-vdW-DF2": 10.7, "RPBE": null, "ωB97M-V on a cluster": 10.2}, "spread_in_decades": 0.7}, {"celsius": 1000, "log10_per_second": {"r²SCAN+rVV10": 10.9, "HSE06-D3(BJ)": 11.1, "rev-vdW-DF2": 10.9, "RPBE": null, "ωB97M-V on a cluster": 10.5}, "spread_in_decades": 0.6}]}, {"of": "Backwards from the path's end over the saddle.", "rates": [{"celsius": 400, "log10_per_second": {"r²SCAN+rVV10": -0.9, "HSE06-D3(BJ)": -0.6, "rev-vdW-DF2": 0.5, "RPBE": 1.8, "ωB97M-V on a cluster": -1.0}, "spread_in_decades": 1.5}, {"celsius": 600, "log10_per_second": {"r²SCAN+rVV10": 2.3, "HSE06-D3(BJ)": 2.5, "rev-vdW-DF2": 3.4, "RPBE": 4.3, "ωB97M-V on a cluster": 2.2}, "spread_in_decades": 1.2}, {"celsius": 800, "log10_per_second": {"r²SCAN+rVV10": 4.3, "HSE06-D3(BJ)": 4.4, "rev-vdW-DF2": 5.2, "RPBE": 5.9, "ωB97M-V on a cluster": 4.2}, "spread_in_decades": 1.0}, {"celsius": 1000, "log10_per_second": {"r²SCAN+rVV10": 5.6, "HSE06-D3(BJ)": 5.8, "rev-vdW-DF2": 6.4, "RPBE": 7.1, "ωB97M-V on a cluster": 5.6}, "spread_in_decades": 0.8}]}]}, "notes": ["HSE06-D3(BJ)'s values, and those on a cluster that build on them, are less sure, since the program warned of the surface before the step and the saddle (dispersion reference change)."], "states": {"about": "All of these are r²SCAN+rVV10's, unless a key names another method. An atom's number is its place in the cell, and a bonded neighbour is any atom within about 1.3 times the sum of the covalent radii, which at a saddle can be a mere contact. Energies count from the surface before the step, with any arriving gas far away. An imaginary wavenumber is from DFT's curvature along a direction that the optimiser's model gave, so its size is a lower limit. Stiff vibrations are the harmonic ones above 1300 cm⁻¹, of the atoms around the reacting bonds alone. Bader's charges are left out where their basins were doubtful, and on a slab with covalent bonds between like atoms, where their signs can mislead. Löwdin's are on another scale, and are too positive by the electrons that their orbitals miss, as their mean shows. A slab's gap and edges are those of the whole thin slab at its k-points, surface states and underside included, so they aren't the material's own. Those points omit Γ, so they can overstate even the slab's gap, and serve only to compare states. Where a molecule has no bound empty level, its LUMO is a state of its box. The dipole is the whole cell's, and is positive where its positive end is on top.", "in_order": [{"state": "the surface before the step", "is": "a minimum", "bonded_neighbours_Å": {"Si11": "Si12 2.30, Si27 2.38, Si23 2.38", "Si12": "Si11 2.30, Si28 2.33, Si24 2.33"}, "loewdin_charges_e": {"Si11": -0.08, "Si12": 0.24, "mean of all atoms": 0.04}, "gap_eV": {"r²SCAN+rVV10": 1.18, "HSE06-D3(BJ)": 1.57}, "band_edges_from_the_vacuum_eV": {"r²SCAN+rVV10": {"highest_filled": -6.08, "lowest_empty": -4.9}, "HSE06-D3(BJ)": {"highest_filled": -6.34, "lowest_empty": -4.77}}, "dipole_e_Å": -1.12}, {"state": "the arriving gas", "is": "a molecule of SiHCl₃", "lengths_Å": {"Si159–Cl160": 2.03}, "stiff_vibrations_per_cm": [2303], "bonded_neighbours_Å": {"Si159": "H163 1.47, Cl162 2.03, Cl160 2.03, Cl161 2.03", "Cl160": "Si159 2.03"}, "loewdin_charges_e": {"Si159": 1.09, "Cl160": -0.22, "mean of all atoms": 0.07}, "homo_lumo_gap_eV": {"r²SCAN+rVV10": 7.45, "HSE06-D3(BJ)": 8.21}}, {"state": "the path's start", "is": "a minimum", "energy_eV": -0.6, "lengths_Å": {"Si159–Si12": 3.78, "Cl160–Si11": 2.5, "Si159–Cl160": 2.12}, "stiff_vibrations_per_cm": [2330], "bonded_neighbours_Å": {"Si11": "Si27 2.35, Si23 2.35, Si12 2.38, Cl160 2.50", "Si12": "Si11 2.38, Si24 2.39, Si28 2.39", "Si159": "H163 1.46, Cl162 2.01, Cl161 2.02, Cl160 2.12", "Cl160": "Si159 2.12, Si11 2.50"}, "loewdin_charges_e": {"Si11": 0.26, "Si12": -0.18, "Si159": 1.06, "Cl160": -0.08, "mean of all atoms": 0.04}, "gap_eV": {"r²SCAN+rVV10": 1.47, "HSE06-D3(BJ)": 1.88}, "dipole_e_Å": -0.75}, {"state": "the saddle", "is": "a saddle", "energy_eV": -0.3, "lengths_Å": {"Si159–Si12": 2.91, "Cl160–Si11": 2.25, "Si159–Cl160": 2.27}, "angles_deg": {"Cl160–Si159–Si12": 81, "Si159–Cl160–Si11": 100}, "imaginary_wavenumber_per_cm": 81, "stiff_vibrations_per_cm": [2299], "bonded_neighbours_Å": {"Si11": "Cl160 2.25, Si23 2.34, Si27 2.34, Si12 2.36", "Si12": "Si11 2.36, Si28 2.38, Si24 2.39, Si159 2.91", "Si159": "H163 1.46, Cl162 2.03, Cl161 2.08, Cl160 2.27, Si12 2.91", "Cl160": "Si11 2.25, Si159 2.27"}, "loewdin_charges_e": {"Si11": 0.29, "Si12": -0.15, "Si159": 0.94, "Cl160": -0.04, "mean of all atoms": 0.04}, "gap_eV": {"r²SCAN+rVV10": 1.6, "HSE06-D3(BJ)": 2.03}, "dipole_e_Å": -1.1}, {"state": "the path's end", "is": "a minimum", "energy_eV": -2.16, "lengths_Å": {"Si159–Si12": 2.36, "Cl160–Si11": 2.07, "Si159–Cl160": 3.58}, "stiff_vibrations_per_cm": [2240], "bonded_neighbours_Å": {"Si11": "Cl160 2.07, Si23 2.34, Si27 2.34, Si12 2.43", "Si12": "Si159 2.36, Si28 2.38, Si24 2.38, Si11 2.43", "Si159": "H163 1.48, Cl162 2.04, Cl161 2.04, Si12 2.36", "Cl160": "Si11 2.07"}, "loewdin_charges_e": {"Si11": 0.38, "Si12": -0.04, "Si159": 0.81, "Cl160": -0.2, "mean of all atoms": 0.04}, "gap_eV": {"r²SCAN+rVV10": 1.84, "HSE06-D3(BJ)": 2.31}, "dipole_e_Å": -1.18}]}, "structures": {"about": "Positions in Å of the reacting groups and the atoms that hold them, with the vacuum along +z. The slab is periodic in its plane, so two bonded atoms may be printed a cell apart. The minima and saddles are r²SCAN+rVV10's.", "the path's start": "Si11 8.69 7.69 14.73; Si12 11.00 7.69 15.28; Si23 7.80 5.75 13.75; Si24 11.41 5.86 13.81; Si27 7.80 9.62 13.74; Si28 11.41 9.51 13.80; Si159 8.91 8.26 18.37; Cl160 7.48 7.68 16.91; Cl161 7.79 9.01 19.88; Cl162 9.88 6.59 18.94; H163 9.78 9.26 17.76", "the saddle": "Si11 8.56 7.67 14.77; Si12 10.88 7.70 15.22; Si23 7.78 5.73 13.74; Si24 11.43 5.83 13.83; Si27 7.78 9.64 13.76; Si28 11.43 9.55 13.81; Si159 9.93 8.22 17.91; Cl160 7.97 7.61 16.94; Cl161 8.90 8.66 19.66; Cl162 11.23 6.81 18.58; H163 10.33 9.55 17.47", "the path's end": "Si11 8.34 7.69 14.93; Si12 10.76 7.70 15.09; Si23 7.79 5.75 13.75; Si24 11.43 5.79 13.84; Si27 7.78 9.63 13.73; Si28 11.41 9.60 13.81; Si159 10.88 8.05 17.43; Cl160 7.38 7.71 16.76; Cl161 10.20 6.41 18.44; Cl162 12.70 8.57 18.18; H163 9.95 9.17 17.69"}, "run_times": ["relaxations with the learned potential PET-MAD and D3(BJ) (158 atoms): 107 s on 8 vCPUs (AMD EPYC).", "search for the step's paths with the learned potential PET-MAD and D3(BJ) (163 atoms): 1,871 s on 16 vCPUs (Intel Xeon).", "r²SCAN+rVV10 relaxation in our DFT code, with the learned potential PET-MAD choosing the steps, 3 runs (158 to 163 atoms): 67 to 184 s each on 16 vCPUs (AMD EPYC).", "r²SCAN+rVV10 single point in our DFT code, with a search for lower electronic states, 6 runs (158 to 163 atoms): 149 to 232 s each on 16 vCPUs (AMD EPYC).", "r²SCAN+rVV10 relaxation of a molecule in our DFT code, with the learned potential PET-MAD choosing the steps (5 atoms): 15 s on 8 vCPUs (AMD EPYC).", "r²SCAN+rVV10 single point of a molecule in our DFT code, with a search for lower electronic states, 2 runs (5 atoms): 18 to 27 s each on 8 vCPUs (AMD EPYC).", "r²SCAN+rVV10 search for saddles and their ends in our DFT code, with the learned potential PET-MAD choosing the steps (163 atoms): 893 s on 16 vCPUs (AMD EPYC).", "rev-vdW-DF2 single point of a molecule in our DFT code, with a search for lower electronic states (5 atoms): 12 s on 8 vCPUs (AMD EPYC).", "RPBE single point of a molecule in our DFT code, with a search for lower electronic states (5 atoms): 7 s on 8 vCPUs (AMD EPYC).", "HSE06-D3(BJ) single point of a molecule in our DFT code, with a search for lower electronic states (5 atoms): 16 s on 8 vCPUs (AMD EPYC).", "rev-vdW-DF2 single point in our DFT code, with a search for lower electronic states (158 atoms): 73 s on 16 vCPUs (AMD EPYC).", "RPBE single point in our DFT code, with a search for lower electronic states (158 atoms): 59 s on 16 vCPUs (AMD EPYC).", "HSE06-D3(BJ) single point in our DFT code, with a search for lower electronic states (158 atoms): 27 s on one H200.", "r²SCAN+rVV10 single point in our DFT code, with a search for lower electronic states (158 atoms): 374 s on 32 vCPUs (AMD EPYC).", "rev-vdW-DF2 single points on 3 structures in our DFT code, with a search for lower electronic states (163 atoms): 360 s on 16 vCPUs (AMD EPYC).", "RPBE single points on 3 structures in our DFT code, with a search for lower electronic states (163 atoms): 254 s on 16 vCPUs (AMD EPYC).", "HSE06-D3(BJ) single points on 3 structures in our DFT code, with a search for lower electronic states (163 atoms): 62 s on one H200.", "r²SCAN+rVV10 single points on 3 structures in our DFT code, with a search for lower electronic states (163 atoms): 767 s on 32 vCPUs (AMD EPYC).", "r²SCAN+rVV10 force constants by finite differences in our DFT code, 4 runs (158 to 163 atoms): 429 to 1,665 s each on 16 vCPUs (AMD EPYC, Intel Xeon).", "r²SCAN+rVV10 force constants by finite differences in our DFT code (5 atoms): 65 s on 8 vCPUs (AMD EPYC).", "single points of a molecule or a capped cluster in HSE06-D3(BJ), ωB97M-V, r²SCAN+rVV10, in a triple-zeta basis, in our DFT code, 5 runs (5 to 26 atoms): 5 to 58 s each on 8 vCPUs (AMD EPYC, Intel Xeon)."]}